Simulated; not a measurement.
{"formula": "Mg5InAl2", "space_group": "I4/mcm", "property": "electric field gradients and quadrupole couplings", "method": {"name": "r²SCAN", "program": "dft", "known_error": "In our tests on 74 crystals, 83 quadrupole couplings of various elements lay typically 10% from the measured ones, and within 25% four times in five, though small ones can be far off."}, "notes": ["The gradients are for atoms at rest. Vzz is the tensor's principal value of largest size. A coupling is the size of eQVzz/h, for the isotope's tabulated quadrupole moment Q (Stone, IAEA, INDC(NDS)-0833, 2021). A site's number counts its element's sites in the structure's order.", "Spin–orbit coupling is left out, which can move the gradients at and beside In. In our tests it moved some heavy elements' by next to nothing, and Bi's in Bi₂Se₃ by over half."], "caution": "Some of these results are doubtful; see the notes after them.", "structure": {"cell": {"a": 7.209, "c": 13.446}, "sites": [["Mg", "4c", 0, 0, 0], ["Mg", "16l", 0.1629, 0.6629, 0.1502], ["In", "4a", 0, 0, 0.25], ["Al", "8h", 0.3718, 0.8718, 0]], "relaxed_in": "r²SCAN", "starting_structure": "a calculated one from the Alexandria database"}, "values": {"sites": {"Mg1": {"Vzz_1e21_V_per_m2": 1.37, "asymmetry": 0.0, "isotope": "25Mg", "quadrupole_coupling_size_MHz": 6.57, "highest_NQR_line_MHz": 1.97}, "Mg2": {"Vzz_1e21_V_per_m2": 0.51, "asymmetry": 0.88, "isotope": "25Mg", "quadrupole_coupling_size_MHz": 2.45, "highest_NQR_line_MHz": 0.66}, "In": {"Vzz_1e21_V_per_m2": 7.63, "asymmetry": 0.0, "isotope": "115In", "quadrupole_coupling_size_MHz": 142, "highest_NQR_line_MHz": 23.7}, "Al": {"Vzz_1e21_V_per_m2": -0.58, "asymmetry": 0.2, "Vzz_axis": "at right angles to c (towards a neighbouring Al)", "isotope": "27Al", "quadrupole_coupling_size_MHz": 2.04, "highest_NQR_line_MHz": 0.608}}}, "ground_state": {"method": "r²SCAN", "program": "dft", "energy_above_hull_meV_per_atom": 83, "magnetic_order": "none"}, "notes_on_the_results": {"notes": ["By Löwdin's projections, Al's p orbital along the axis of Vzz holds 0.98 electrons, and the two across it 1.11 each on average. These counts move charge from anions to cations, so they compare only between sites with like neighbours, and to about 0.03 electron. In our tests an imbalance of under 0.2 electron followed the gradient poorly.", "At Mg1, Mg2 and In, a coarser mesh of k-points may change the gradient by up to a quarter, or by 0.04 × 10²¹ V/m² where it is small.", "Where the asymmetry is near 1, Vzz's sign and axis say little."]}, "run_times": {"this_property": ["r²SCAN single point with electric field gradients (16 atoms, 600 k-points): 7 s on 16 vCPUs (AMD EPYC).", "r²SCAN single point with electric field gradients (16 atoms, 245 k-points): 22 s on 4 vCPUs (Intel Xeon).", "r²SCAN single point (16 atoms, 245 k-points): 28 s on 4 vCPUs (Intel Xeon).", "Together these used 5.2 vCPU-minutes."]}}